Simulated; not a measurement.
{"formula": "C2HCsN8", "space_group": "Pc", "property": "spin–orbit splittings at the band edges", "method": {"name": "r²SCAN with spin–orbit coupling", "program": "dft", "known_error": "In our tests on 11 semiconductors with no atom heavier than tellurium, r²SCAN's split-off energies were typically 5% under the measured ones (in Carrier and Wei, arXiv:cond-mat/0403409), while its gaps are usually too narrow, and its spin splittings have had only one test against measurement (Sakano et al., arXiv:1205.3005)."}, "notes": ["The bands, and so the gap, were made self-consistent with spin–orbit coupling, with no atom moved.", "Coordinates of k are in the reciprocal axes of the conventional cell.", "The remaining notes are on the crystal's structure and ground state.", "The gap in r²SCAN+rVV10 is typically 20 to 30% too narrow, by our tests."], "structure": {"cell": {"a": 4.585, "b": 8.644, "c": 16.222, "beta": 95.04}, "sites": [["Cs", "2a", 0, 0.019, 0], ["Cs", "2a", 0.213, 0.4645, 0.6121], ["C", "2a", 0.5132, 0.2861, 0.8329], ["C", "2a", 0.607, 0.2628, 0.3522], ["C", "2a", 0.6242, 0.2414, 0.2648], ["C", "2a", 0.7081, 0.2095, 0.7808], ["N", "2a", 0.0283, 0.061, 0.7407], ["N", "2a", 0.1999, 0.4306, 0.8743], ["N", "2a", 0.2941, 0.346, 0.9386], ["N", "2a", 0.3287, 0.3988, 0.8069], ["N", "2a", 0.4176, 0.1893, 0.3964], ["N", "2a", 0.4523, 0.1462, 0.2169], ["N", "2a", 0.4949, 0.2526, 0.9137], ["N", "2a", 0.4719, 0.2454, 0.4729], ["N", "2a", 0.5297, 0.1568, 0.1397], ["N", "2a", 0.685, 0.3481, 0.4747], ["N", "2a", 0.7429, 0.2563, 0.1411], ["N", "2a", 0.7277, 0.2436, 0.7008], ["N", "2a", 0.7742, 0.3614, 0.3991], ["N", "2a", 0.8076, 0.3119, 0.2181], ["N", "2a", 0.8922, 0.0966, 0.8072], ["N", "2a", 0.9314, 0.1478, 0.6772], ["H", "2a", 0.0329, 0.4832, 0.3789], ["H", "2a", 0.2811, 0.067, 0.2314]], "relaxed_in": "r²SCAN+rVV10", "starting_structure": "a calculated one from the Materials Cloud three-dimensional crystals database, as copied in the data set Massive Atomic Diversity"}, "values": {"r²SCAN_gap_without_the_coupling_eV": 4.18, "r²SCAN_gap_with_the_coupling_eV": 4.18, "valence_top_at": "zone-boundary point k = (0.5, 0, 0)", "conduction_bottom_at": "zone-boundary point k = (0.5, 0, 0)", "valence_spin_splitting_meV": 0, "valence_spin_splitting_coefficient_α_eV_Å": "under 0.05", "conduction_spin_splitting_meV": 0, "conduction_spin_splitting_coefficient_α_eV_Å": "under 0.05"}, "ground_state": {"method": "r²SCAN+rVV10", "program": "dft", "energy_above_hull_meV_per_atom": 217, "magnetic_order": "none"}, "notes_on_the_results": {"notes": ["Without the coupling, neither edge is a threefold level that lies clear of the other bands, so no split-off energy is given.", "Spins at the valence edge: the band's two branches lie within 1 meV of each other. Near the zone-boundary point k = (0.5, 0, 0) they have no splitting that is linear in k, or one with a coefficient under 0.05 eV Å.", "Spins at the conduction edge: the band's two branches lie within 1 meV of each other. Near the zone-boundary point k = (0.5, 0, 0) they have no splitting that is linear in k, or one with a coefficient under 0.05 eV Å."]}, "run_times": {"this_property": ["r²SCAN single point, 2 runs (48 atoms): 9 s (16 k-points) and 28 s (72 k-points) on 16 vCPUs (AMD EPYC).", "r²SCAN single point with band energies, 2 runs (48 atoms, 16 k-points): 25 s (bands at 28 k-points) and 41 s (bands at 55 k-points) on 16 vCPUs (AMD EPYC).", "r²SCAN+SOC single point with band energies (48 atoms, 16 k-points, with a search for the band edges over many further k-points): 4.4 min on 16 vCPUs (AMD EPYC).", "Together these used 98 vCPU-minutes."]}}